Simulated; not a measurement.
{"subject": "A step of wet etching: the Ga–O bond of Ga(OH)₂(H₂O)–OGa(OH)₂(H₂O), attacked in water by H₃PO₄, with 3 further water molecules", "context": "The cluster is a free molecule that stands for one site of Ga₂O₃, with no lattice to hold it. A metal starts with at most four neighbours here, fewer than it has in many solids, and so may react far more easily than its film. Its levels include its uptake of water, which is taken to be fast, so they aren't like for like with a nonmetal's. It can take up only the case's own few waters, which it shares with any second metal, so it may still have too few. The etchant is met in hot phosphoric acid. Clusters and etchants are crossed systematically, so this needn't be a workable etch, and one step's rate isn't a film's etch rate.", "cluster_smiles": "[OH][Ga]([OH])(<-[OH2])[O:2][Ga:1]([OH])([OH])<-[OH2]", "etchant_smiles": "[OH:3]P(O)(O)=O", "numbered_atoms": "1 is the centre, 2 leaves it, and 3 or an atom like it attacks. Protons on N, O, S and halogens are free to move, so the names are of the starting forms.", "total_charge": 0, "method": {"search": "A learned potential (OrbMol-v2), with a correction for the solvent that we fitted to DFT, searched at random for the complexes, intermediates and saddles, with protons passing directly or by way of the other molecules. It kept only paths on which the named etchant breaks the named bond, though a water may bind the centre too, and which leave the cluster's other bonds whole. So an attack by another of the molecules, on another bond or on a capping group may be faster. It also left out structures with a further bridge to a metal, which can be much lower. Most of that search ran on a quicker network that we taught to copy the potential, which then refined the lowest. A second search tried more of the waters on each metal, and other ways of sharing them and their protons, at the minima and saddles of the likelier paths, and a third did so again at those that then seemed to decide the barrier. DFT converged those that seemed clearly lower, and ωB97M-V chose among them. B3LYP-D4 binds each of a metal's ligands about 10 kJ/mol more weakly than ωB97M-V. That, and its liking for H₃O⁺, were then allowed for in choosing those forms, the paths and the side wells. All structures are closed shells, so no path by way of radicals, or of the solid's own electrons and holes, was searched.", "structures_and_vibrations": "B3LYP-D4 in PySCF, in a C-PCM continuum of water with SMD's radii (but at least 2 Å for metals), then converged the lowest candidates, followed each saddle downhill to both its ends by relaxations in short steps, and gave the vibrations, by differences of its forces. Its basis is def2-SVP on H to F, and def2-TZVP on heavier atoms without the main groups' f functions, with diffuse functions on N, chalcogens and halogens. Every structure, vibration and energy here is from DFT or beyond. ", "energies": "Final energies are single points by PySCF, in the def2-TZVPD basis with density fitting, in SMD's continuum of water at 25 °C, with SMD18's radii for Br and I and at least 2 Å for each metal. Elements past Kr have def2's scalar-relativistic core potentials, and there is no other relativity, no spin–orbit coupling and no counterpoise correction. The second continuum is C-PCM, with 1.2 times the van der Waals radii (1.32 Å for H, and at least 2.4 Å for metals) and no surface tensions. The values in a vacuum are on the same structures. There most ions with two or more negative charges don't bind their last electrons, which only the basis holds in. CCSD(T) is a composite estimate of its basis limit in a vacuum, with ωB97M-V's solvation energy added: Hartree–Fock in quadruple zeta, MP2's correlation extrapolated from triple and quadruple zeta (both by PySCF), and Psi4's DLPNO-CCSD(T) less its local MP2 in triple zeta, with its normal cut-offs, but for a tight one on pairs and looser ones on triples. The bases are jun-cc-pV(n+d)Z for H, B to F and Al to Cl, cc-pwCVnZ for the d block, and aug-cc-pwCVnZ less its highest diffuse shell for the heavier p block, with core potentials from Cu on. The d block's outer cores and the heavier p block's d shells are correlated, and other cores are frozen. On 14 small reactions of ours, the local approximation was 0.014 eV (0.6% of their mean size) from canonical CCSD(T) on average, and at most 0.04 eV (3%), and bound every complex a little too weakly.", "charges_and_bond_orders": "Charges, Wiberg's bond orders (both in intrinsic atomic orbitals) and frontier levels are ωB97M-V's in SMD. Atoms are numbered by their lines in that point's own structure, and angles are in degrees.", "free_energies": "A free energy adds to each method's energy the zero-point and thermal terms of a rigid rotor and harmonic oscillator, with Grimme's free-rotor entropy for soft modes, at 1 mol/L. Each state is the lowest arrangement that was found for it, with no symmetry number or entropy of conformers, so values are for one bond. Changes of conformer and of hydrogen bonds, the moves of protons away from an intermediate's centre or within the reactants' and products' complexes, and a metal's uptake of water are all taken to be fast.", "barriers_and_rates": "The barrier is the largest rise in free energy along the path, from the separate reactants, their complex, or any intermediate that is reached before that rise's top. B3LYP-D4, with estimated thermal terms, judges which minima off the path are so reached. But where such a minimum seemed deep enough to raise the barrier, and its way in lay within about 30 kJ/mol of that top, ωB97M-V at 25 °C settles it for all methods. Every method's barrier is along the path that is lowest by ωB97M-V, which needn't be its own lowest. Rates are Eyring's, with no tunnelling or recrossing. The continuum is that of pure water at 25 °C at every temperature, which is a rough stand-in for a hot or concentrated bath, and its own entropy is counted in the energy. Bringing molecules together costs a gas's entropy here, so a barrier from the separate reactants probably grows too fast with temperature, by roughly 15 kJ/mol in 100 K, and these rates give no reliable activation energy."}, "known_errors": "These calculations missed their check against measurements, in every method. On 31 measured rates of molecules in water, ωB97M-V's barriers are 13 kJ/mol (17%) off on average, which is over a hundredfold in rate. It orders 49 of 53 clearly different pairs of molecules' rates rightly, but its differences are about as far off as the measured ones are large. Against 19 etch rates of Si, Ge and their compounds, each taken as one site's barrier, it's 27 kJ/mol (30%) off, and orders only 16 of 21 clear pairs rightly, so it doesn't predict selectivities. Its 22 activation energies are 30 kJ/mol (51%) too low on average. No molecule tested an oxidation, fluoride's attack on Si, or any bond of Si or Ge but Si–O, and nothing tested HfO₂, ZrO₂, a low-k film or any III–V compound but AlN. For metals, ωB97M-V's barriers are 15 kJ/mol (29%) too low on average for eight exchanges on dissolved Al and Ga. Against nine etch rates of metals' oxides they are 44 (54%) too low, and order only 8 of 14 clear pairs rightly. In our own tests, three new searches in place of the one, with an earlier and less thorough way of following them up, moved 102 barriers by 4 kJ/mol (6%) on average, 13 of them by over 10, and by at most 26. Converging and vibrating the structures again in a triple-zeta basis on every atom moved 21 smaller cases' barriers by 1.2 kJ/mol (1.4%) on average, and by at most 4. The forces leave out the grid's response. Adding it, on a finer grid, moved 34 structures' free energies by 0.3 kJ/mol on average (0.4% of a typical barrier), and by at most 3.", "separate_reactants": {"about": "The zero of every level is the cluster alone at 1 mol/L, and the etchant together with its waters at 1 mol/L, each in the continuum. The cluster's form has OH(Ga) and OH(Ga)(Ga) in place of the named form's O(Ga)(Ga) and OH₂(Ga), since none was found that is clearly lower by ωB97M-V. Its metal has taken up no more water there, so the other levels include any that it then binds.", "cluster": {"centre": "Ga6", "centre's_charge": 1.41, "centre's_neighbours": [{"atoms": "Ga6–O5", "group": "OH(Ga), which leaves", "length_ang": 1.939, "bond_order": 0.45, "charge": -0.82, "hydrogen_bonds_accepted": 0}, {"atoms": "Ga6–O7", "group": "OH", "length_ang": 1.832, "bond_order": 0.71, "charge": -0.93, "hydrogen_bonds_accepted": 0, "angle_from_the_leaving_atom": 109}, {"atoms": "Ga6–O8", "group": "OH", "length_ang": 1.834, "bond_order": 0.71, "charge": -0.94, "hydrogen_bonds_accepted": 0, "angle_from_the_leaving_atom": 111}, {"atoms": "Ga6–O9", "group": "OH", "length_ang": 1.877, "bond_order": 0.58, "charge": -0.85, "hydrogen_bonds_accepted": 1, "angle_from_the_leaving_atom": 97}], "highest_filled_eV": -10.924, "lowest_empty_eV": 0.273}, "etchant_with_its_waters": {"molecules": "H₃PO₄ + 3 H₂O", "highest_filled_eV": -11.023, "imaginary_modes_counted_as_real_per_cm": ["14i"]}}, "mechanism": "binding first: the metal takes a new group, beside its waters or in place of one, and the bond breaks afterwards", "lowest_path_found": [{"point": "the reactants' complex", "molecules": "Ga₂H₁₃O₉⁺ + H₂PO₄⁻ + H₂O", "free_energy_at_25_C_kJ_per_mol": {"ωB97M-V": -33.7, "PBE0-D3(BJ)": -30.1, "r²SCAN-D4": -46.5, "LC-ωPBE-D3(BJ)": -26.6, "ωB97M-V in C-PCM": -45.5}, "energy_without_thermal_terms_by_ωB97M-V_kJ_per_mol": -126.0, "centre": "Ga6", "centre's_charge": 1.32, "centre's_neighbours": [{"atoms": "Ga6–O5", "group": "OH(Ga), which leaves", "length_ang": 1.968, "bond_order": 0.44, "charge": -0.82, "hydrogen_bonds_accepted": 0}, {"atoms": "Ga6–O4", "group": "OH₂", "length_ang": 2.055, "bond_order": 0.36, "charge": -0.7, "hydrogen_bonds_accepted": 0, "angle_from_the_leaving_atom": 86}, {"atoms": "Ga6–O7", "group": "OH₂", "length_ang": 2.081, "bond_order": 0.35, "charge": -0.7, "hydrogen_bonds_accepted": 0, "angle_from_the_leaving_atom": 86}, {"atoms": "Ga6–O8", "group": "OH₂", "length_ang": 2.048, "bond_order": 0.36, "charge": -0.7, "hydrogen_bonds_accepted": 0, "angle_from_the_leaving_atom": 88}, {"atoms": "Ga6–O9", "group": "OH₂", "length_ang": 2.042, "bond_order": 0.37, "charge": -0.7, "hydrogen_bonds_accepted": 0, "angle_from_the_leaving_atom": 91}, {"atoms": "Ga6–O16", "group": "OH", "length_ang": 1.876, "bond_order": 0.64, "charge": -0.95, "hydrogen_bonds_accepted": 0, "angle_from_the_leaving_atom": 178}]}, {"point": "saddle 1", "what": "Between the two ends of its descents, Ga6–O13 forms.", "unstable_mode_per_cm": "82i", "that_mode_mostly_changes": ["Ga6–O13"], "free_energy_at_25_C_kJ_per_mol": {"ωB97M-V": -17.4, "PBE0-D3(BJ)": -4.7, "r²SCAN-D4": -26.9, "LC-ωPBE-D3(BJ)": -4.9, "ωB97M-V in C-PCM": -30.1}, "energy_without_thermal_terms_by_ωB97M-V_kJ_per_mol": -115.9, "centre": "Ga6", "centre's_charge": 1.33, "centre's_neighbours": [{"atoms": "Ga6–O5", "group": "OH(Ga), which leaves", "length_ang": 1.918, "bond_order": 0.48, "charge": -0.81, "hydrogen_bonds_accepted": 0}, {"atoms": "Ga6–O7", "group": "OH", "length_ang": 1.835, "bond_order": 0.72, "charge": -0.93, "hydrogen_bonds_accepted": 0, "angle_from_the_leaving_atom": 122}, {"atoms": "Ga6–O9", "group": "OH", "length_ang": 1.903, "bond_order": 0.56, "charge": -0.88, "hydrogen_bonds_accepted": 1, "angle_from_the_leaving_atom": 92}, {"atoms": "Ga6–O13", "group": "O(P)", "length_ang": 2.452, "bond_order": 0.21, "charge": -1.02, "hydrogen_bonds_accepted": 0, "angle_from_the_leaving_atom": 75}, {"atoms": "Ga6–O16", "group": "OH", "length_ang": 1.893, "bond_order": 0.54, "charge": -0.84, "hydrogen_bonds_accepted": 2, "angle_from_the_leaving_atom": 107}]}, {"point": "intermediate 1", "what": "an intermediate with the bond whole, and a new group other than water on the metal", "molecules": "Ga₂H₁₃PO₁₂ + 2 H₂O", "free_energy_at_25_C_kJ_per_mol": {"ωB97M-V": -48.8, "PBE0-D3(BJ)": -38.6, "r²SCAN-D4": -56.0, "LC-ωPBE-D3(BJ)": -39.7, "ωB97M-V in C-PCM": -63.2}, "energy_without_thermal_terms_by_ωB97M-V_kJ_per_mol": -143.4, "centre": "Ga6", "centre's_charge": 1.3, "centre's_neighbours": [{"atoms": "Ga6–O5", "group": "OH(Ga), which leaves", "length_ang": 2.001, "bond_order": 0.4, "charge": -0.82, "hydrogen_bonds_accepted": 0}, {"atoms": "Ga6–O7", "group": "OH₂", "length_ang": 2.047, "bond_order": 0.37, "charge": -0.7, "hydrogen_bonds_accepted": 0, "angle_from_the_leaving_atom": 176}, {"atoms": "Ga6–O8", "group": "OH", "length_ang": 1.882, "bond_order": 0.63, "charge": -0.96, "hydrogen_bonds_accepted": 0, "angle_from_the_leaving_atom": 93}, {"atoms": "Ga6–O9", "group": "OH₂", "length_ang": 2.061, "bond_order": 0.35, "charge": -0.7, "hydrogen_bonds_accepted": 0, "angle_from_the_leaving_atom": 87}, {"atoms": "Ga6–O12", "group": "O(P)", "length_ang": 1.936, "bond_order": 0.46, "charge": -0.97, "hydrogen_bonds_accepted": 0, "angle_from_the_leaving_atom": 88}, {"atoms": "Ga6–O17", "group": "OH₂", "length_ang": 2.094, "bond_order": 0.34, "charge": -0.69, "hydrogen_bonds_accepted": 0, "angle_from_the_leaving_atom": 91}]}, {"point": "saddle 2", "what": "Between the two ends of its descents, Ga6–O5 breaks.", "unstable_mode_per_cm": "54i", "that_mode_mostly_changes": ["O5–Ga6"], "free_energy_at_25_C_kJ_per_mol": {"ωB97M-V": -20.3, "PBE0-D3(BJ)": -23.6, "r²SCAN-D4": -31.0, "LC-ωPBE-D3(BJ)": -17.7, "ωB97M-V in C-PCM": -28.0}, "energy_without_thermal_terms_by_ωB97M-V_kJ_per_mol": -108.8, "centre": "Ga6", "centre's_charge": 1.35, "centre's_neighbours": [{"atoms": "Ga6–O5", "group": "OH(Ga), which leaves", "length_ang": 2.689, "bond_order": 0.13, "charge": -0.82, "hydrogen_bonds_accepted": 1}, {"atoms": "Ga6–O7", "group": "OH₂", "length_ang": 1.963, "bond_order": 0.44, "charge": -0.72, "hydrogen_bonds_accepted": 0, "angle_from_the_leaving_atom": 168}, {"atoms": "Ga6–O8", "group": "OH", "length_ang": 1.85, "bond_order": 0.64, "charge": -0.85, "hydrogen_bonds_accepted": 1, "angle_from_the_leaving_atom": 84}, {"atoms": "Ga6–O9", "group": "OH", "length_ang": 1.821, "bond_order": 0.74, "charge": -0.91, "hydrogen_bonds_accepted": 0, "angle_from_the_leaving_atom": 85}, {"atoms": "Ga6–O14", "group": "O(P)", "length_ang": 1.888, "bond_order": 0.51, "charge": -0.95, "hydrogen_bonds_accepted": 1, "angle_from_the_leaving_atom": 74}]}, {"point": "the products' complex", "molecules": "GaH₁₁PO₉⁺ + GaH₄O₄⁻ + H₂O", "free_energy_at_25_C_kJ_per_mol": {"ωB97M-V": -42.7, "PBE0-D3(BJ)": -36.2, "r²SCAN-D4": -54.3, "LC-ωPBE-D3(BJ)": -35.0, "ωB97M-V in C-PCM": -57.7}, "energy_without_thermal_terms_by_ωB97M-V_kJ_per_mol": -132.5, "centre": "Ga6", "centre's_charge": 1.3, "centre's_neighbours": [{"atoms": "Ga6–O5", "group": "OH(Ga), which leaves", "length_ang": 6.311, "bond_order": 0, "charge": -0.94, "hydrogen_bonds_accepted": 0}, {"atoms": "Ga6–O1", "group": "OH", "length_ang": 1.872, "bond_order": 0.64, "charge": -0.96, "hydrogen_bonds_accepted": 0}, {"atoms": "Ga6–O7", "group": "OH₂", "length_ang": 2.051, "bond_order": 0.36, "charge": -0.7, "hydrogen_bonds_accepted": 0}, {"atoms": "Ga6–O8", "group": "OH₂", "length_ang": 2.022, "bond_order": 0.38, "charge": -0.71, "hydrogen_bonds_accepted": 0}, {"atoms": "Ga6–O9", "group": "OH₂", "length_ang": 2.127, "bond_order": 0.32, "charge": -0.69, "hydrogen_bonds_accepted": 0}, {"atoms": "Ga6–O14", "group": "O(P)", "length_ang": 1.929, "bond_order": 0.49, "charge": -0.97, "hydrogen_bonds_accepted": 0}, {"atoms": "Ga6–O16", "group": "OH₂", "length_ang": 2.06, "bond_order": 0.36, "charge": -0.7, "hydrogen_bonds_accepted": 0}]}], "barrier": {"at_25_C_kJ_per_mol": {"ωB97M-V": 28.5, "PBE0-D3(BJ)": 25.5, "r²SCAN-D4": 24.9, "LC-ωPBE-D3(BJ)": 21.9, "ωB97M-V in C-PCM": 35.2}, "range_over_the_methods_kJ_per_mol": 13.3, "that_range_as_percent_of_ωB97M-V's_barrier": 47, "by_ωB97M-V_it_runs": "from intermediate 1 to saddle 2", "its_parts_by_ωB97M-V_kJ_per_mol": {"energy_in_a_vacuum": 25.1, "the_continuum": 9.5, "zero_point_energy": -5.7, "thermal_enthalpy": -1.2, "minus_T_times_entropy": 0.8}, "the_same_rise_by_the_structures'_B3LYP-D4_kJ_per_mol": 16.8}, "rates": [{"celsius": 25, "barrier_by_ωB97M-V_kJ_per_mol": 28.5, "log10_of_the_rate_per_second_with_1_mol_per_L_of_etchant": {"ωB97M-V": 7.8, "PBE0-D3(BJ)": 8.3, "r²SCAN-D4": 8.4, "LC-ωPBE-D3(BJ)": 9.0, "ωB97M-V in C-PCM": 6.6}}, {"celsius": 80, "barrier_by_ωB97M-V_kJ_per_mol": 28.9, "log10_of_the_rate_per_second_with_1_mol_per_L_of_etchant": {"ωB97M-V": 8.6, "PBE0-D3(BJ)": 9.0, "r²SCAN-D4": 9.1, "LC-ωPBE-D3(BJ)": 9.5, "ωB97M-V in C-PCM": 7.6}}, {"celsius": 160, "barrier_by_ωB97M-V_kJ_per_mol": 29.7, "log10_of_the_rate_per_second_with_1_mol_per_L_of_etchant": {"ωB97M-V": 9.4, "PBE0-D3(BJ)": 9.3, "r²SCAN-D4": 9.8, "LC-ωPBE-D3(BJ)": 9.3, "ωB97M-V in C-PCM": 8.6}}], "net_reaction": {"about": "That bond's reaction with the neutral reagent, between separate molecules in the continuum with no explicit water, each at 1 mol/L but for water, which is pure. The form of [OH][Ga]([OH])(<-[OH2])[O][Ga]([OH])([OH])<-[OH2] that is used has OH(Ga) and OH(Ga)(Ga) in place of the named form's O(Ga)(Ga) and OH₂(Ga), since none was found that is clearly lower by ωB97M-V. Against eight measured equilibria, ωB97M-V's net reactions are 28 kJ/mol (109%) too favourable for the four in which HF replaces a borate's OH, and 6 (47%) off on average for the rest.", "smiles": "O=P(O)(O)O + [OH][Ga]([OH])(<-[OH2])[O][Ga]([OH])([OH])<-[OH2] >> O=P(O)(O)[O][Ga]([OH])([OH])<-[OH2] + [OH][Ga]([OH])([OH])<-[OH2]", "free_energy_at_25_C_kJ_per_mol": {"ωB97M-V": 1.1, "PBE0-D3(BJ)": 4.0, "r²SCAN-D4": 6.3, "LC-ωPBE-D3(BJ)": 2.6, "CCSD(T)": -1.0, "ωB97M-V in C-PCM": 5.4}, "energy_without_thermal_terms_by_ωB97M-V_kJ_per_mol": -0.1}, "other_saddles_or_held_points": {"about": "These are the structures' own B3LYP-D4 energies, with no thermal terms, above the reactants' complex. None is on the paths above.", "list": [{"between": ["intermediate 1", "an intermediate with the bond whole, and a new group other than water on the metal"], "is_a_saddle": true, "energy_kJ_per_mol": 22.4, "changing_bonds_ang": ["O–H 1.54", "O–H 1.19", "O–H 1.02", "O–H 1.23"]}, {"between": ["the reactants' complex", "an intermediate with the bond whole, and a new group other than water on the metal"], "is_a_saddle": true, "energy_kJ_per_mol": 30.6, "changing_bonds_ang": ["Ga–O 2.73"]}, {"between": ["intermediate 1", "an intermediate with the bond whole, and a new group other than water on the metal"], "is_a_saddle": true, "energy_kJ_per_mol": 50.6, "changing_bonds_ang": ["O–H 1.46", "O–H 1.26", "O–H 1.06", "O–H 1.16"]}]}, "starts_in_the_search": 10497, "series": ["M(OH)₂(H₂O)–OM(OH)₂(H₂O), in which what changes is the element M", "Ga(OH)₂(H₂O) bound to a metal through O, in which what changes is the group that leaves", "Ga(OH)₂(H₂O)–OGa(OH)₂(H₂O) with each etchant"], "structures_ang": {"the separate cluster": ["O 1.829 2.489 -0.461", "Ga 1.471 0.730 -0.141", "O 2.714 -0.422 0.533", "O 0.746 0.030 -1.801", "O -0.100 0.501 0.913", "Ga -1.628 -0.670 0.683", "O -3.132 0.210 1.251", "O -1.444 -2.190 1.691", "O -1.469 -0.899 -1.173", "H 2.620 2.787 0.013", "H 3.601 -0.238 0.189", "H -0.212 -0.399 -1.641", "H 0.670 0.684 -2.516", "H -3.333 0.975 0.692", "H -0.655 -2.691 1.438", "H -0.054 0.915 1.790", "H -1.624 -1.813 -1.457"], "the reactants' complex": ["O -0.169 -2.866 0.041", "Ga 0.815 -1.657 -0.975", "O 2.626 -1.623 -0.577", "O -2.323 0.972 -1.221", "O 0.102 -0.010 -0.392", "Ga -1.520 0.484 0.607", "O -0.678 2.382 0.743", "O -0.555 -0.132 2.305", "O -2.244 -1.421 0.463", "O 1.862 1.892 0.377", "P 2.681 1.254 1.484", "O 3.657 2.334 2.154", "O 1.890 0.655 2.613", "O 3.697 0.216 0.856", "O 0.419 -1.931 -2.765", "O -3.068 0.999 1.534", "O -2.025 -0.865 -3.062", "H -0.269 -3.729 -0.386", "H 3.180 -1.875 -1.331", "H -2.200 0.276 -1.946", "H -3.278 1.132 -1.153", "H -0.885 2.823 1.582", "H -1.037 0.134 3.104", "H -2.882 -1.525 -0.261", "H -1.505 -2.105 0.299", "H 0.326 2.342 0.680", "H 4.205 2.830 1.522", "H 0.815 0.661 -0.255", "H -2.125 -0.523 -3.963", "H 3.266 -0.508 0.270", "H 1.067 -1.513 -3.353", "H -3.141 1.961 1.610", "H 0.402 0.188 2.419", "H -1.106 -1.254 -3.023"], "saddle 1": ["O -1.494 -0.424 -3.201", "Ga -0.281 0.054 -1.861", "O -1.675 0.186 -0.393", "O 0.171 -1.901 -1.396", "O 1.232 0.522 -0.684", "Ga 1.154 1.684 0.841", "O 2.653 2.164 1.784", "O 1.191 -0.057 -3.364", "O 0.789 3.206 -0.241", "O -0.440 -0.829 2.987", "P 0.735 -1.559 2.203", "O 1.377 -2.528 3.308", "O 1.726 -0.526 1.736", "O 0.178 -2.492 1.154", "O -0.427 2.070 -2.173", "O -0.516 1.380 1.679", "O -2.448 -2.199 0.506", "H -2.392 -0.463 -2.844", "H -1.350 0.662 0.426", "H 0.199 -2.132 -0.413", "H -0.462 -2.512 -1.806", "H 2.938 1.405 2.314", "H 1.959 0.516 -3.204", "H -2.023 -0.698 -0.078", "H 0.312 3.903 0.232", "H -0.578 0.097 2.593", "H 1.809 -2.059 4.043", "H 1.672 -0.279 -0.354", "H -1.554 -2.414 0.871", "H -1.346 2.368 -2.267", "H 0.002 2.631 -1.420", "H -0.936 2.194 1.994", "H 0.860 0.178 -4.247", "H -3.036 -2.150 1.275"], "intermediate 1": ["O 2.105 1.736 0.630", "Ga 0.845 2.377 -0.604", "O 0.926 1.462 -2.232", "O 0.944 4.204 -0.712", "O -0.783 1.756 0.136", "Ga -1.040 0.010 1.079", "O -1.216 -1.844 1.930", "O -2.355 0.706 2.231", "O -2.453 -0.426 -0.356", "O 1.841 -0.975 -2.031", "P 1.582 -1.414 -0.526", "O 0.274 -0.755 -0.119", "O 1.656 -2.901 -0.426", "O 2.756 -0.782 0.337", "O -0.689 -3.908 0.408", "O -1.529 0.327 -2.720", "O 0.544 0.454 2.377", "H 2.634 0.213 0.455", "H 1.314 1.995 -2.943", "H -1.368 -0.426 -3.309", "H 0.461 4.542 -1.481", "H -1.047 -2.657 1.355", "H -2.093 0.631 3.159", "H -2.112 -0.181 -1.273", "H -2.678 -1.370 -0.394", "H 2.805 2.371 0.845", "H 1.211 1.009 1.882", "H -2.074 -1.972 2.366", "H -0.536 -4.716 0.922", "H 0.207 -3.630 0.076", "H -0.640 0.746 -2.588", "H -1.290 2.450 0.584", "H 1.541 -0.021 -2.193", "H 0.257 0.988 3.135"], "saddle 2": ["O -1.307 2.282 0.044", "Ga -0.651 2.140 -1.781", "O 1.152 2.524 -1.564", "O -1.647 3.196 -2.890", "O -0.909 0.336 -2.194", "Ga -1.112 -1.217 -0.008", "O -0.891 -2.226 1.662", "O -2.376 0.025 0.521", "O -1.464 -2.564 -1.181", "O 2.688 0.591 -0.845", "P 1.871 -0.753 -0.856", "O 1.318 -0.972 -2.322", "O 2.726 -1.893 -0.429", "O 0.629 -0.489 0.040", "O 0.509 1.538 1.857", "O -0.670 -0.368 3.532", "O 1.398 -3.502 1.378", "H -0.576 2.247 0.723", "H 1.523 2.980 -2.335", "H -0.220 0.373 3.063", "H -1.483 4.138 -2.737", "H -0.804 -1.579 2.430", "H -3.212 -0.095 0.043", "H -1.452 -2.243 -2.095", "H 1.927 -2.948 0.752", "H -1.845 1.429 0.256", "H 0.447 -0.467 -2.458", "H -0.024 -2.741 1.624", "H 0.753 0.818 1.230", "H 1.335 1.994 2.079", "H -0.082 -0.598 4.268", "H -1.596 0.194 -2.862", "H 2.118 1.398 -1.132", "H 1.928 -3.551 2.188"], "the products' complex": ["O -2.179 -2.323 1.688", "Ga -0.689 2.494 -1.794", "O 1.067 2.937 -1.302", "O -1.750 2.454 -0.267", "O -1.406 3.665 -3.025", "Ga -0.878 -1.165 1.001", "O -0.017 -1.114 2.862", "O -1.898 0.533 1.401", "O 0.338 -2.829 0.475", "O 2.614 1.133 -0.391", "P 1.844 -0.237 -0.394", "O 1.466 -0.565 -1.896", "O 2.712 -1.343 0.131", "O 0.546 -0.015 0.393", "O -0.722 0.716 -2.427", "O -1.690 -1.181 -0.892", "O 2.575 -1.534 2.834", "H 0.247 -3.562 1.106", "H 1.509 3.469 -1.981", "H -1.363 -0.441 -1.496", "H -1.742 3.296 0.213", "H 0.981 -1.266 2.888", "H -1.825 1.300 0.718", "H 1.297 -2.608 0.431", "H 3.081 -0.821 3.253", "H -2.893 -2.457 1.048", "H 0.640 -0.064 -2.211", "H -0.413 -1.763 3.465", "H -2.843 0.376 1.550", "H -1.040 0.658 -3.341", "H -1.531 -2.011 -1.370", "H -0.810 3.808 -3.775", "H 2.025 1.905 -0.759", "H 2.745 -1.444 1.862"]}, "run_times": ["search by a learned potential (OrbMol-v2) plus a model of solvation (34 atoms): 892 s on 32 vCPUs (AMD EPYC).", "convergence of saddles, with the descents to their ends, by B3LYP-D4 in C-PCM water, in PySCF, 11 runs (34 atoms): 767 to 2,124 s each on 16 vCPUs (AMD EPYC, Intel Xeon).", "relaxation of the lowest candidates by B3LYP-D4 in C-PCM water, in PySCF, 7 runs (34 atoms): 356 to 1,074 s each on 16 vCPUs (AMD EPYC, Intel Xeon).", "search by a learned potential (OrbMol-v2) plus a model of solvation, 8 runs (15 to 34 atoms): 89 to 2,793 s each on 16 vCPUs (AMD EPYC, Intel Xeon).", "vibrations by B3LYP-D4 in C-PCM water, in PySCF, 16 runs (34 atoms): 835 to 1,608 s each on 32 vCPUs (AMD EPYC, Intel Xeon).", "def2-TZVPD single points in PySCF, in four functionals in SMD water, and in ωB97M-V also in C-PCM and a vacuum, 16 runs (34 atoms): 673 to 1,152 s each on 16 vCPUs (AMD EPYC, Intel Xeon).", "relaxation of the lowest candidates by B3LYP-D4 in C-PCM water, in PySCF, 3 runs (15 to 17 atoms): 190 to 332 s each on 8 vCPUs (AMD EPYC, Intel Xeon).", "vibrations by B3LYP-D4 in C-PCM water, in PySCF, 5 runs (15 to 17 atoms): 212 to 353 s each on 16 vCPUs (AMD EPYC, Intel Xeon).", "def2-TZVPD single points in PySCF, in four functionals in SMD water, and in ωB97M-V also in C-PCM and a vacuum, 7 runs (8 to 17 atoms): 104 to 477 s each on 4 vCPUs (AMD EPYC, Intel Xeon).", "relaxation of the lowest candidates by B3LYP-D4 in C-PCM water, in PySCF, 4 runs (8 to 17 atoms): 66 to 276 s each on 4 vCPUs (AMD EPYC, Intel Xeon).", "search by a learned potential (OrbMol-v2) plus a model of solvation, 2 runs (8 to 10 atoms): 161 to 220 s each on 4 vCPUs (AMD EPYC).", "vibrations by B3LYP-D4 in C-PCM water, in PySCF, 2 runs (8 to 10 atoms): 79 to 166 s each on 4 vCPUs (AMD EPYC)."]}